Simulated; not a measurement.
{"formula": "Ga3AlAs4", "space_group": "P-43m", "property": "a dopant's or impurity's charge states, levels and formation energy", "of": {"defect": "Y on Al's site"}, "series": ["Guests on Al's site in Ga3AlAs4 (P-43m)", "Y on Al's site in different crystals"], "results": {"r²SCAN": {"method": {"name": "r²SCAN supercell at one k-point, searched from several starting structures in PBEsol, corrected for its size, and set against HSE06's band edges, with the energies of the states that are stable or nearly so from a larger supercell of 96 atoms at four k-points", "program": "VASP 6.6.1 for the supercells and the alignment of the band edges, and our DFT code for the host's permittivities, gap in HSE06 and competing phases, with our own scripts for the search, the relaxations and the size correction", "known_error": "As it's run here, against 16 measured levels of s and p elements on a site (12 in Si or Ge), this method was 0.09 eV off on average, or 7% of the gap (34% at worst), where guessing mid-gap is 31% off. That passed our mark. It gave no value for 2 more. The tests of the method as it's run here weren't blind: the calculation, and our rules for which values count, were refined after results on those cases had been seen, though nothing was fitted to them. Formation energies were checked only for 8 interstitial 3d metals in Si, and were 0.43 eV (16%) from measured ones on average, and mostly too low.", "formation_energies": "They are VASP's, all shifted by under 0.01 eV, which is our DFT code's difference from it on single points at a charge of 0, each with its own elements. That is because VASP's PAW files here are lighter."}, "values": {"host_band_gap_in_HSE06_eV": 1.67, "stable_charges": [0], "transition_levels": [], "formation_energy_with_fermi_level_at_valence_band_top_eV": {"+1": 2.88, "0": 2.36, "-1": 4.67}, "formation_energy_with_fermi_level_in_mid_gap_eV": 2.36, "growth_for_these_energies": {"favours_the_defect": "most", "chemical_potentials_from_elements_at_0_K_eV": {"Y": -2.73, "Al": -0.34}, "in_equilibrium_with": ["solid AlAs from the Materials Project", "solid YAs from the Materials Project"]}}, "bader_charges": {"method": "Bader's partition of r²SCAN's density in our DFT code, on VASP's structures and spins, in units of e. They are usually much smaller than formal charges.", "by_the_cell's_charge": {"0": {"guest": 1.8, "atom_that_it_replaces": 2.1, "nearest_neighbours": [{"element": "As", "count": 4, "mean_charge": -1.04, "in_the_perfect_crystal": -1.1}]}}}, "second_code": {"method": "Our DFT code repeated the stable states in r²SCAN as single points on VASP's structures and spins, with its own PAW files and its own energies of the elements. It then searched each for a lower electronic state, with the spin free and the atoms held. The structures, the band edges, any change in a larger supercell and any hydrogen-like estimate are taken from the first calculation, so those aren't checked.", "formation_energy_from_the_elements_in_mid_gap": {"VASP_eV": -0.03, "dft_eV": -0.03}, "search_by_charge": {"0": "It found no state more than 0.05 eV lower."}}}, "HSE06": {"method": {"name": "HSE06 supercell at one k-point, with the atoms relaxed from where r²SCAN left them after a search in PBEsol, and corrected for its size, with r²SCAN's changes of energy in a larger supercell of 96 atoms at four k-points", "program": "Our DFT code, after the semilocal runs in VASP 6.6.1, with our own scripts for the search, the relaxations and the size correction", "known_error": "As it's run here, against 18 measured levels of s and p elements on a site (13 in Si or Ge), this method was 0.08 eV off on average, or 9% of the gap (36% at worst), and mostly too high, where guessing mid-gap is 32% off. That passed our mark. The tests of the method as it's run here weren't blind: the calculation, and our rules for which values count, were refined after results on those cases had been seen, though nothing was fitted to them."}, "values": {"host_band_gap_eV": 1.67, "stable_charges": [0], "transition_levels": []}}, "DD-RSH-CAM": {"method": {"name": "DD-RSH-CAM supercell at one k-point, with the atoms relaxed from where r²SCAN left them after a search in PBEsol, and corrected for its size, with r²SCAN's changes of energy in a larger supercell of 96 atoms at four k-points", "program": "Our DFT code, after the semilocal runs in VASP 6.6.1, with our own scripts for the search, the relaxations and the size correction", "known_error": "As it's run here, against 16 measured levels of s and p elements on a site (13 in Si or Ge), this method was 0.10 eV off on average, or 10% of the gap (42% at worst), and mostly too high, where guessing mid-gap is 31% off. That passed our mark. It gave no value for 2 more. The tests of the method as it's run here weren't blind: the calculation, and our rules for which values count, were refined after results on those cases had been seen, though nothing was fitted to them."}, "values": {"host_band_gap_eV": 1.89, "stable_charges": [0], "transition_levels": []}}}, "agreement": "The functionals r²SCAN, HSE06 and DD-RSH-CAM agree that this defect stays neutral, with no donor or acceptor level. These results aren't independent: the hybrids start from r²SCAN's structures and spins, or from each other's, and try no other charge, and r²SCAN takes HSE06's band edges.", "formation_energy_from_the_elements_in_mid_gap": {"about": "The guest comes from its element at 0 K, and any atom that it replaces returns to its own, so no compound limits their chemical potentials. The Fermi level is in the middle of HSE06's gap, and each method has its own lowest charge there. The elements have r²SCAN's structures and magnetic orders in each method, but for weak moments and moves worth under 0.05 eV, and any change that r²SCAN found in a larger supercell is added in each. Unless it's noted otherwise, the r²SCAN and rev-vdW-DF2 values are VASP's, shifted by our DFT code's difference from it on single points in r²SCAN. The HSE06 value comes from the same code and supercells as its levels, with no dispersion forces. The rev-vdW-DF2 value comes from single points in VASP on r²SCAN's structures and spins, at each charge within 0.5 eV of the lowest in r²SCAN. HSE06's and rev-vdW-DF2's formation energies haven't been checked against measurements. HSE06's value rests on elemental Y, and a hybrid is poorly suited to a metal with partly filled d bands.", "r²SCAN": {"program": "VASP, shifted towards our DFT code", "charge": 0, "energy_eV": -0.03}, "HSE06": {"program": "our DFT code", "charge": 0, "energy_eV": 0.04, "by_charge_with_fermi_level_at_valence_band_top_eV": {"0": 0.04}}, "rev-vdW-DF2": {"program": "VASP, shifted towards our DFT code", "charge": 0, "energy_eV": 0.31}, "agreement": {"on_the_sign": "too near zero to tell", "spread_eV": 0.34, "spread_as_percent_of_the_mean_size": 268}}, "explaining_quantities": {"about": "These are for the first supercell, and the charges that came out stable, except those whose energy is only an estimate. Each functional relaxes from the last one's structure, and stops once it's predicted to gain under 8 meV more (16 in r²SCAN, after its first step), so distances may be a few hundredths of an Å off its own minimum, or still the last one's. One k-point can split bonds that should be equal, by as much as 6% for a soft centre in a narrow gap, and so a splitting of that size doesn't show a real distortion. A guest's move off its site may be false too. Orbitals are Kohn–Sham ones at the supercell's one k-point, which misses the band edges, and count from that functional's own valence-band top with no correction for the cell's charge, so they aren't transition levels. The nearest atoms needn't all be bonded.", "host_band_edges_on_r²SCAN's_structure_with_the_mean_potentials_aligned": {"r²SCAN": {"valence_band_top_eV": 0.0, "conduction_band_bottom_eV": 1.28}, "HSE06": {"valence_band_top_eV": -0.18, "conduction_band_bottom_eV": 1.49}}, "host_static_permittivity_in_r²SCAN_principal_values": [12.6, 12.6, 12.6], "r²SCAN": {"moments_and_shares": "within VASP's atomic spheres", "nearest_atoms_of_the_replaced_atom_Å": {"As": [2.45, 2.45, 2.45, 2.45]}, "by_charge": {"0": {"no_atom_moved_in_this_functional": true, "nearest_atoms_Å": {"As": [2.7, 2.7, 2.71, 2.71]}, "guest_off_its_site_Å": 0.05, "largest_move_of_a_host_atom_Å": 0.28, "the_cell's_moment_μB": 0, "highest_filled_orbital": {"eV": -0.52, "percent_on_the_guest": 13}, "lowest_empty_orbital": {"eV": 1.85, "percent_on_the_guest": 18}}}}, "HSE06": {"moments_and_shares": "Hirshfeld's and Voronoi's, in our DFT code", "nearest_atoms_of_the_replaced_atom_Å": {"As": [2.45, 2.45, 2.45, 2.45]}, "by_charge": {"0": {"nearest_atoms_Å": {"As": [2.72, 2.72, 2.72, 2.73]}, "guest_off_its_site_Å": 0.04, "largest_move_of_a_host_atom_Å": 0.29, "the_cell's_moment_μB": 0, "highest_filled_orbital": {"eV": -0.58, "percent_on_the_guest": 6}, "lowest_empty_orbital": {"eV": 2.21, "percent_on_the_guest": 8}}}}, "DD-RSH-CAM": {"moments_and_shares": "Hirshfeld's and Voronoi's, in our DFT code", "nearest_atoms_of_the_replaced_atom_Å": {"As": [2.45, 2.45, 2.45, 2.45]}, "by_charge": {"0": {"nearest_atoms_Å": {"As": [2.72, 2.72, 2.73, 2.73]}, "guest_off_its_site_Å": 0.04, "largest_move_of_a_host_atom_Å": 0.3, "the_cell's_moment_μB": 0, "highest_filled_orbital": {"eV": -0.56, "percent_on_the_guest": 6}, "lowest_empty_orbital": {"eV": 2.26, "percent_on_the_guest": 8}}}}}, "structure": {"host": {"relaxed_in": "r²SCAN", "relaxed_by": "our DFT code", "cell": {"a": 5.671}, "sites": [["Ga", "3c", 0, 0.5, 0.5], ["Al", "1a", 0, 0, 0], ["As", "4e", 0.2498, 0.2498, 0.2498]], "starting_structure": "an ordered model of a disordered alloy, made by putting other elements into a structure from the Materials Project or the Crystallography Open Database and relaxing it with the learned potential PET-OMat"}, "defect_in_r²SCAN": {"supercell_vectors_Å": [[-5.671, -5.671, 5.671], [-5.671, 5.671, 5.671], [-5.671, 0.0, -11.342]], "the_16_nearest_atoms_from_the_guest_by_charge_Å": {"0": [["As", 1.58, 1.54, 1.56], ["As", -1.56, 1.53, -1.59], ["As", -1.53, -1.63, 1.53], ["As", 1.53, -1.61, -1.55], ["Ga", -2.87, -0.07, 2.84], ["Ga", 0.01, 2.85, 2.87], ["Ga", -2.89, 2.85, -0.03], ["Ga", 2.88, -0.07, -2.87], ["Ga", 2.9, 2.85, -0.01], ["Ga", 2.89, -0.04, 2.87], ["Ga", 0.0, 2.85, -2.91], ["Ga", -2.88, -0.04, -2.9], ["Ga", 0.0, -2.94, 2.88], ["Ga", 2.88, -2.94, -0.03], ["Ga", -2.88, -2.95, -0.01], ["Ga", 0.01, -2.94, -2.91]]}}}, "notes": {"on all the methods": ["Charges from +2 to −4 were calculated, in a supercell of 48 atoms whose images lie 9.8 Å apart. There, at one mean-value k-point, away from Γ, VASP relaxed 33 defect structures with PBEsol, and then, with r²SCAN, the best at each charge that the defect held. A relaxation stops, often at its first step in the second functional, once it is predicted to gain under 4 meV more in the first or 8 meV in the second (16 after its first step), and that gain is counted. One that runs out of steps may have up to 50 meV left. The size correction (after Kumagai and Oba) uses a static permittivity of 12.6. Of the structures in PBEsol, 4 began from random distortions, at a charge of 0. Where PBEsol left other forms near the best there, the lowest few were relaxed in r²SCAN too. Last, five in PBEsol began from the best structure of a nearby charge. That stage found no clearly lower state that is counted.", "An electron that might trap itself beside it wasn't sought.", "Only the nearest neighbours are listed, so longer bonds may be left out.", "Every value leaves out spin–orbit coupling, which in r²SCAN narrows the host's gap by 0.10 eV (8%).", "The host was relaxed with its symmetry kept. On a coarser k-mesh that both codes took, VASP's gap with the supercell's PAW files differs from our DFT code's in HSE06 by −0.017 eV (−1.0%), and in DD-RSH-CAM by −0.084 eV (−4.5%). The conduction-band bottom is set by our DFT code's gap, so depths below it from VASP's cells would change by as much against VASP's own.", "DD-RSH-CAM's share of exact exchange comes from the electronic permittivity in r²SCAN, and wasn't made self-consistent. Fitted to the screening in the random-phase approximation on r²SCAN's bands, its inverse range is 1.20 Å⁻¹.", "The search can still miss a lower structure. In 91 settled defects of a random sample, twelve further random starting structures at each charge that they held lowered the least energy at some Fermi level by over 0.1 eV in 11, in r²SCAN's first supercell. The median of those falls was 0.4 eV (17% of the gap), and the largest 1.9 eV. Counting unstable charges too, 27 of 424 states fell by over 0.1 eV. This record's values include no such further random structures.", "To scale any error here, 0.1 eV is 6% of this crystal's gap in HSE06. The tests and other runs of ours that the methods' notes cite mostly used earlier builds of the programs."], "on r²SCAN": ["Aligned by the mean electrostatic potential, HSE06's valence-band top lies 0.18 eV below r²SCAN's, and its conduction-band bottom 0.21 eV above r²SCAN's, whose gap is 1.28 eV with the supercell's settings. Unless it is said below, a deep level stays put while those edges move, so its depth changes by that edge's shift.", "With r²SCAN, VASP also relaxed the states that are stable or nearly so in a larger supercell, of 96 atoms whose images lie 13.9 Å apart, and corrected them likewise. That changed their energies by −0.02 eV at 0. In that cell they and the perfect crystal were last relaxed with four k-points in place of one, which by itself changed their energies by up to 0.06 eV. The results include those changes, while the structures are the first cell's. Any other charge takes the change of the nearest one that was repeated. Counting from the valence-band top, the first cell alone gave no level in the gap.", "The defect is neutral at every Fermi level, with no level in the gap.", "At a charge of 0, it has 4 As at 2.70 Å, where Al had 4 As at 2.45 Å.", "These energies put the crystal 3 meV per atom above its competing phases of other formulas, which is within the functional's error, so it is taken as level with them, which narrows the chemical potentials' range or fixes them.", "With the Fermi level at the valence-band top, the formation energy is 3.52 eV at a charge of +2, 7.17 eV at −2, 9.87 eV at −3 and 12.74 eV at −4. By these runs those charges are never stable, and in a larger cell the defect may not keep them.", "At a charge of +1 and −1, where it isn't stable, the last carriers may be the band's own, which only so small a cell holds near the defect.", "The chemical potentials rest on energies at 0 K in r²SCAN, by our DFT code, of the elements, the host and any competing phases, each relaxed within its symmetry and searched for lower magnetic states in small cells. Those phases were picked from lists of known and predicted crystals by earlier calculations and learned potentials' estimates, so one may have been missed. Unmeasured cells that seem to be only the host with a little of the guest weren't counted.", "The formation energy depends only on the difference between the two chemical potentials, and other pairs may give the same."], "on HSE06": ["Our DFT code then relaxed the perfect cell and seven of the defect's structures in HSE06, on the same lattice. The perfect cell's atoms hardly moved. The valence-band top and the gap of 1.67 eV are HSE06's by our DFT code for the crystal's own cell, whose atoms were relaxed likewise, but on a k-mesh and with its symmetry kept. That hardly changed the gap.", "At each structure's end our DFT code searched for a lower electronic state, with the net spin free. The atoms were held in that search, so it can miss a state that is lower only once they have moved. For the states that count it found none more than 0.03 eV lower.", "With r²SCAN, VASP also relaxed the states that are stable or nearly so in a larger supercell, of 96 atoms whose images lie 13.9 Å apart, and corrected them likewise. That changed their energies by −0.02 eV at 0. In that cell they and the perfect crystal were last relaxed with four k-points in place of one, which by itself changed their energies by up to 0.06 eV. HSE06 wasn't run in that cell, and its energies at those charges are given the same changes. Any other charge takes the change of the nearest one that was repeated.", "The defect is neutral at every Fermi level, with no level found in the gap. No positive state was found to be stable in the gap (though the crossing (+1/0) lies only 0.45 eV inside the valence band). No negative state was found to be stable in the gap (though the crossing (0/−1) lies only 0.50 eV inside the conduction band).", "Counting from the valence-band top, the study from r²SCAN's energies, in the same gap, has no level in the gap.", "At a charge of 0, it has 4 As at 2.72 Å, where Al had 4 As at 2.45 Å.", "In HSE06 some of the charge is in a band at a charge of −2, so that state is left out.", "The defect's own relaxation in HSE06 gained 0.01 eV at +2, 0.01 eV at +1, 0.00 eV at 0, 0.00 eV at −1, 0.00 eV at −3 and 0.00 eV at −4."], "on DD-RSH-CAM": ["Our DFT code then relaxed the perfect cell and seven of the defect's structures in DD-RSH-CAM, on the same lattice. The perfect cell's atoms moved by up to 0.01 Å, which gained 0.01 eV, and the defect's structures were given the same moves beforehand. The valence-band top and the gap of 1.89 eV are DD-RSH-CAM's by our DFT code for the crystal's own cell, whose atoms were relaxed likewise, but on a k-mesh and with its symmetry kept. That widened the gap by 0.01 eV. DD-RSH-CAM's share of exact exchange falls from 100% at short range to 9% at long range, which is the inverse of the crystal's electronic permittivity, and is half way between at 0.4 Å.", "At each structure's end our DFT code searched for a lower electronic state, with the net spin free. The atoms were held in that search, so it can miss a state that is lower only once they have moved. For the states that count it found none more than 0.03 eV lower.", "With r²SCAN, VASP also relaxed the states that are stable or nearly so in a larger supercell, of 96 atoms whose images lie 13.9 Å apart, and corrected them likewise. That changed their energies by −0.02 eV at 0. In that cell they and the perfect crystal were last relaxed with four k-points in place of one, which by itself changed their energies by up to 0.06 eV. DD-RSH-CAM wasn't run in that cell, and its energies at those charges are given the same changes. Any other charge takes the change of the nearest one that was repeated.", "The defect is neutral at every Fermi level, with no level found in the gap. No positive state was found to be stable in the gap (though the crossing (+1/0) lies only 0.36 eV inside the valence band). No negative state was found to be stable in the gap (though the crossing (0/−1) lies only 0.27 eV inside the conduction band).", "Counting from the valence-band top, the study from r²SCAN's energies, in HSE06's gap of 1.7 eV, has no level in the gap.", "At a charge of 0, it has 4 As at 2.72 Å, where Al had 4 As at 2.45 Å.", "In DD-RSH-CAM some of the charge is in a band at a charge of −4, so that state is left out.", "The defect's own relaxation in DD-RSH-CAM gained 0.01 eV at +2, 0.01 eV at +1, 0.01 eV at 0, 0.01 eV at −1, 0.00 eV at −2 and 0.01 eV at −3."]}, "run_times": ["HSE06 single point, with a search for lower states, in our DFT code (48 atoms): 113 s on 8 vCPUs (AMD EPYC).", "HSE06 relaxation, with a search for lower states, in our DFT code, 8 runs (48 atoms): 70 to 621 s each on 8 vCPUs (AMD EPYC, Intel Xeon).", "HSE06 band edges of the host in our DFT code (8 atoms): 5 s on 16 vCPUs (AMD EPYC).", "HSE06 relaxation of the host's own cell in our DFT code (8 atoms): 14 s on 8 vCPUs (AMD EPYC).", "HSE06 band edges of the host in our DFT code (8 atoms): 12 s on 8 vCPUs (AMD EPYC).", "DD-RSH-CAM single point, with a search for lower states, in our DFT code (48 atoms): 141 s on 8 vCPUs (AMD EPYC).", "DD-RSH-CAM relaxation, with a search for lower states, in our DFT code, 8 runs (48 atoms): 105 to 655 s each on 8 vCPUs (AMD EPYC).", "DD-RSH-CAM band edges of the host in our DFT code (8 atoms): 8 s on 16 vCPUs (AMD EPYC).", "DD-RSH-CAM relaxation of the host's own cell in our DFT code (8 atoms): 29 s on 8 vCPUs (Intel Xeon).", "DD-RSH-CAM band edges of the host in our DFT code (8 atoms): 76 s on 8 vCPUs (Intel Xeon).", "HSE06 single point of a reference in our DFT code, 2 runs (1 to 2 atoms): 11 to 20 s each on 8 vCPUs (AMD EPYC).", "r²SCAN single point, with a search for lower states, in our DFT code, 2 runs (48 atoms): 27 to 30 s each on 8 vCPUs (AMD EPYC).", "r²SCAN single point of a reference in our DFT code, 2 runs (1 to 2 atoms): 2 to 26 s each on 8 vCPUs (AMD EPYC, Intel Xeon)."]}